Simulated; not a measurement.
{"property": "adsorption energy", "adsorbate": "aniline", "adsorbate_name": "aniline", "adsorbate_formula": "C6H7N", "surface": "bare rutile TiO₂(110)", "series": ["Adsorption of aniline on the bare (110) faces of rutile oxides, changing the metal", "Adsorption of aniline on bare TiO₂ and SrTiO₃, changing the form and face", "Adsorption of aniline on rutile TiO₂(110), changing how the surface is ended"], "definition": "The energy of the slab with one adsorbate, less those of the relaxed clean slab and the free adsorbate, so that a negative one means binding. It has no zero-point, thermal or spin–orbit term.", "method": "Plane-wave PAW DFT, with a dipole correction and Gaussian smearing of 0.01 eV, extrapolated to none. r²SCAN+rVV10 relaxed the slabs at a cutoff of 570 eV with a shifted 2×2 mesh. rev-vdW-DF2, RPBE-D3, HSE06-D3 and ωB97M-V are self-consistent single points on those structures, at 510 eV (570 for ωB97M-V). D3 is the dftd3 library's, with zero damping for RPBE and Becke–Johnson damping for HSE06. The free adsorbate is in a box, at Γ, relaxed from a conformer that the learned potential OrbMol chose. The DFT code's cutoffs are the middle of a smooth edge, and its single points have its search for lower electronic states. The slab's runs have no spin, and that with the adsorbate was tested for a magnetic state.", "slab": "The slab was cut from the bulk crystal, with 3 trilayers, of which the lowest is held. Its back has split water, which stands in for the crystal below. Its cell has 78 O, 12 H and 36 Ti, and one adsorbate on one side, which is 0.87 per nm².", "search": "The learned potential PET-MAD with D3 and another learned potential proposed poses from 240 starts and 64 further moves. DFT took a few steps in 10 trials, and went on to relax 4. The search was for the whole molecule, and didn't look for its reactions, whose products may lie much lower. Starts were put in contact, so a barrier may lie between the gas and a structure here.", "known_errors": "Against 25 measured energies of small molecules on bare MgO, TiO₂ and ZnO, r²SCAN+rVV10 passed our check. It missed them by 0.12 eV on average (20% of their mean), always binding too strongly, and changes between like cases by 0.08 eV (23%). The other methods' errors in the energies were 9% in rev-vdW-DF2, 17% in RPBE-D3, 24% in HSE06-D3 and 19% in ωB97M-V. In 76 adsorptions of molecules on silicon and, less often, its oxide and nitride, mostly weak ones, the mean differences from our values corrected to CCSD(T) were 8% (0.05 eV) for r²SCAN+rVV10, 10% for rev-vdW-DF2, 12% for ωB97M-V, 15% for RPBE-D3 and 17% for HSE06-D3. In 70 random cases, two searches that were at least as thorough as this one differed by over 0.05 eV in five (by up to 1.2 eV, or about 50%), and in a sixth only one of them found a minimum with the molecule whole. So a lower structure is missed in a few per cent or more. In 25 cases, 1.3 to 2 times the area moved the energy by 0.02 eV on average (1%), and 0.19 at most. In 27 cases on nine crystalline faces, a slab half as thick again moved it by 0.01 eV on average (1%) and 0.08 at most, but on rutile TiO₂(110) the thickness moved it by up to 0.3 eV (12%).", "notes": ["Binding on this face swings with the number of layers. On the bare slab, split water is bound about 0.1 eV (8%) more strongly than the mean for six and seven layers, and NH₃ within 2% of it. The slab's highest filled level lies in its lower half, about 0.3 eV inside the upper half's gap."], "adsorption_energy_eV": {"r²SCAN+rVV10": -1.77, "rev-vdW-DF2": -1.55, "RPBE-D3": -1.62, "HSE06-D3": -1.94, "ωB97M-V": -1.88}, "agreement": "The 5 functionals agree on the sign. They span 0.39 eV, or 22% of r²SCAN+rVV10's value.", "log10_of_the_desorption_rate_per_s": {"about": "Only an estimate, which takes the binding energy for the barrier. Its prefactor of 1e16 per second is assumed, and could be off by two or three powers of ten. Each 0.1 eV of error in the energy is about another, and r²SCAN+rVV10 mostly binds too strongly, so the true rate is probably higher, and may lie outside the range. A reaction may come first.", "150 °C": {"r²SCAN+rVV10": -5, "range_over_the_functionals": [-7, -2]}, "300 °C": {"r²SCAN+rVV10": 0, "range_over_the_functionals": [-1, 2]}}, "in_r²SCAN+rVV10": {"geometry": {"about": "A bond here is a distance within 0.4 Å of the sum of two covalent radii, or 0.3 Å with H.", "binding": "Its N is bonded to 1 Ti of the surface. It donates 1 hydrogen bond.", "bonds_to_the_surface": {"adsorbate N (which had bonds to 1 C and 2 H) to surface Ti (which had bonds to 5 O)": {"ang": [2.3], "bond_index_ICOBI": [0.31]}}, "hydrogen_bonds_ang": [{"adsorbate N–H···O": 2.13}], "height_of_its_lowest_N_over_the_outermost_O_ang": 0.97, "its_most_changed_bonds_free_and_adsorbed_ang": {"C–N": [[1.39, 1.43]], "N–H": [[1.007, 1.024], [1.007, 1.015]]}, "angles_free_and_adsorbed_deg": {"at its bonded N": [[112.3, 115.4, 115.4], [109.1, 111.0, 112.6]]}, "largest_move_in_the_slab_but_for_H_ang": {"O": 0.12}, "shortest_distance_to_its_periodic_images_ang": 5.9}, "parts_of_the_energy_eV": {"straining_the_slab": 0.27, "straining_the_adsorbate": 0.05, "between_its_periodic_images_without_the_slab": 0.0, "joining_the_two_in_those_shapes": -2.09}, "rVV10's_term_within_the_whole_eV": -0.52, "bader_charges_e": {"net_on_the_adsorbate's_atoms": 0.15, "at_its_closest_bonds_before_and_after": {"adsorbate N (which had bonds to 1 C and 2 H)": [-1.15, -1.17], "surface Ti (which had bonds to 5 O)": [2.33, 2.35]}}, "dipole_of_the_free_adsorbate_debye": 1.7, "shift_of_the_vacuum_level_on_adsorption_eV": -0.85, "other_relaxed_structures": [{"binding": "Its C is near enough to the surface's Ti for a long or partial bond.", "closest_bonds": ["adsorbate C (which had bonds to 2 C and 1 H) to surface Ti (which had bonds to 5 O), 3.02 Å"], "energy_from_the_same_zero_eV": -1.1}], "structure": {"about": "In Å, from the slab's nearest atom, with z along the outward normal.", "cell_ang": [[10.972, 0.0, 0.0], [3.312, 10.46, 0.0], [0.0, 0.0, 31.0]], "adsorbate": ["N -4.01 0.75 0.98", "C -3.36 1.86 1.61", "C -1.97 2.00 1.51", "C -1.35 3.13 2.04", "C -2.11 4.12 2.66", "C -3.48 3.96 2.77", "C -4.11 2.84 2.24", "H -4.92 0.58 1.40", "H -3.45 -0.11 1.02", "H -1.36 1.20 1.10", "H -0.27 3.22 1.97", "H -1.63 5.01 3.04", "H -4.08 4.72 3.24", "H -5.19 2.74 2.29"], "nearest_atoms_of_the_slab": ["O 0.00 0.00 0.00", "O -2.41 -1.67 0.02", "Ti -4.29 0.88 -1.30", "O -2.34 0.75 -1.21", "O -6.19 3.48 0.02", "O -4.78 -1.01 -1.13", "O -6.21 0.97 -1.08", "Ti -1.90 2.62 -1.39", "O -3.82 2.74 -1.14", "O 0.02 2.51 -1.11", "Ti -1.17 -0.88 -1.09", "O -3.83 5.24 0.01", "Ti -3.57 -2.62 -1.06", "Ti 1.21 0.87 -1.06", "O -1.43 4.49 -1.10", "O 2.39 1.75 0.02", "O -1.44 6.98 0.02", "Ti -6.67 -0.87 -1.44", "Ti 0.47 4.37 -1.43", "Ti -5.02 4.37 -1.06"]}}, "orbital_levels_from_the_vacuum_eV": {"about": "A thin slab's edges differ from a thick crystal's, and may be those of either face. An empty level within 1.2 eV of the vacuum is left out.", "r²SCAN+rVV10": {"clean_slab_over_the_whole_zone": {"highest_filled": -7.53, "lowest_empty": -5.3}, "free_adsorbate": {"highest_filled": -5.13}, "clean_slab_on_the_mesh": {"highest_filled": -7.59, "lowest_empty": -5.22}, "with_the_adsorbate_on_the_mesh": {"highest_filled": -6.35, "lowest_empty": -4.36, "shares_of_those_on_the_adsorbate": [0.93, 0.0]}}, "HSE06": {"clean_slab_over_the_whole_zone": {"highest_filled": -8.26, "lowest_empty": -4.88}, "free_adsorbate": {"highest_filled": -5.62}, "clean_slab_on_the_mesh": {"highest_filled": -8.33, "lowest_empty": -4.82}, "with_the_adsorbate_on_the_mesh": {"highest_filled": -6.78, "lowest_empty": -3.96, "shares_of_those_on_the_adsorbate": [0.94, 0.0]}}}, "runs_below": "They are those on the slab with its adsorbate, and any that ran out of memory. The references' had like inputs, and are left out with their warnings. The first steps were stopped after six on purpose, which the DFT code can call a failure.", "run_times": ["relaxations with a learned potential, and not DFT (140 atoms): 52 s on one shared H100.", "search for poses with the learned potential PET-MAD-S 1.6.0 and D3 (140 atoms): 2,603 s on 16 vCPUs (AMD EPYC).", "r²SCAN+rVV10 first steps from several poses in the DFT code, 3 runs (140 atoms): 744 to 1,352 s each on 8 vCPUs (AMD EPYC).", "r²SCAN+rVV10 relaxation, 4 runs (140 atoms): 466 to 1,326 s each on 8 vCPUs (AMD EPYC, Intel Xeon).", "r²SCAN+rVV10 single point, 2 runs (140 atoms): 739 to 972 s each on 16 vCPUs (AMD EPYC).", "rev-vdW-DF2 and RPBE single points (140 atoms): 156 s on 8 vCPUs (AMD EPYC).", "HSE06 single point (140 atoms): 38 s on one H200.", "ωB97M-V single point (140 atoms): 82 s on one H100."]}